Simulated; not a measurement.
{"formula": "Ba2Pt", "space_group": "R-3m", "property": "orbital make-up of the electronic states", "method": {"name": "r²SCAN+rVV10, with Löwdin's projections of the states", "program": "our DFT code", "known_error": "In our tests on 61 crystals, our DFT code and VASP agreed within 0.05 eV on a centre and 1 point on a share nine times in ten, but another choice of orbitals often changes a share by 10 to 60% of itself, and typically moves a centre by 0.1 eV, or by 0.3 for an early metal's d and 0.7 for a metal's p."}, "notes": ["Our DFT code projects the states on free atoms' orbitals, made orthogonal by Löwdin's method, and our own script averages over energy, so counts and shares are approximate.", "A shell's centre is the mean energy of the middle 80% of its filled states, over all its element's atoms, and its marks are the means around their 10% and 90% points. Its count includes its share of the bonds, so a formally empty shell has one too.", "Energies are from the Fermi level, and states are counted down to −12 eV, or −17 for Ba 5p. A shell may have gaps between its marks, so its centre is a mean and needn't be a level. Weight in a distant band can pull a mark far out, and the centre too.", "Densities of states are of both spins, and are converged to about 5%, except beside narrow peaks and in dips. Those at the Fermi level are averaged over about 0.1 eV, so beside a steep edge they take in its tail.", "The rest of the states lies in shells that aren't named, such as most elements' outer s, or in no orbital, as between the atoms. Most metals' empty p shells aren't projected on, so their neighbours' counts and shares take in part of that weight.", "The empty d shell of Ba is projected on for the shares, and not for the counts.", "The d shell of Ba is wide enough to take in part of the neighbours' states, so its weight at the Fermi level can be too high.", "These states are calculated without spin–orbit coupling, which would split Ba 5p and Pt 5d."], "caution": "The crystal's structure or ground state is in some doubt; see the notes after the results.", "values": {"filled_shells": {"Ba 5p": {"electrons_per_atom": 6.0, "centre_eV": -14.14, "lower_mark_eV": -14.4, "upper_mark_eV": -14.0}, "Pt 5d": {"electrons_per_atom": 9.5, "centre_eV": -2.98, "lower_mark_eV": -3.3, "upper_mark_eV": -2.8}}, "states_at_the_fermi_level_per_eV_per_atom": 0.44, "mean_states_per_eV_per_atom_in_ranges_from_the_fermi_level": {"−1.5 to 0 eV": 0.44, "−0.3 to 0 eV": 0.45, "0 to 0.3 eV": 0.62, "0 to 1.5 eV": 1.04}, "shares_at_the_fermi_level_percent": {"Ba 5d": 66, "Pt 5d": 2, "the rest": 32}, "states_at_the_fermi_level_per_eV_per_atom_of_its_element": {"Ba 5d": 0.43, "Pt 5d": 0.027}}, "structure": {"cell": {"a": 4.553, "c": 22.26}, "sites": [["Ba", "6c", 0, 0, 0.2582], ["Pt", "3a", 0, 0, 0]], "relaxed_in": "r²SCAN+rVV10", "starting_structure": "a calculated one from the Materials Cloud three-dimensional crystals database, as copied in the data set Massive Atomic Diversity"}, "ground_state": {"method": "r²SCAN+rVV10", "program": "our DFT code", "energy_above_hull_meV_per_atom": 0, "magnetic_order": "none"}, "notes_on_the_results": {"notes": ["Within 1.5 eV of the Fermi level the density of states, per eV and atom and averaged over about 0.1 eV, is highest (1.87) at +1.15 eV. Within 1.5 eV of the Fermi level it is lowest (0.065) at the lower end of that range.", "The remaining notes are on the crystal's structure and ground state.", "Only estimates put some other structures of this formula higher, so one may still be lower. They rest partly on a stored DFT result in our DFT code's r²SCAN, shifted by a fit to the scale of our DFT code's r²SCAN+rVV10, and partly on a structure that a learned potential relaxed, and DFT didn't."]}, "run_times": {"this_property": ["Our DFT code, r²SCAN+rVV10 single point with density of states, 2 runs (3 atoms, 9×9×9 k-mesh, 17×17×17 k-mesh for the density of states): 13 to 14 s each on 16 vCPUs (Intel Xeon).", "Of these, the runs added for the analysis of the shells used 3.7 vCPU-minutes.", "Of these, the runs added for the analysis of the Fermi level used 3.5 vCPU-minutes."]}}